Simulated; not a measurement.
{"formula": "CaMgPt", "space_group": "Pnma", "property": "phonon spectrum", "method": {"name": "harmonic phonons by finite displacements in r²SCAN", "program": "The DFT code for the forces and phonopy 4.13 for the interpolation, with our own scripts for the force constants and sums", "known_error": "In our tests on crystals that r²SCAN makes metals without moments, the entropy at 298 K was typically 2% from the measured one and at worst 13% too low (13 crystals), the highest optical frequency at Γ, without any longitudinal shift, typically 4% and at worst 14% (14), and the zone's boundary wasn't tested."}, "notes": ["The force constants are from frozen waves at 9 distinct wavevectors, on a superlattice that is at least 16 Å across.", "The electrons are smeared by 0.15 eV, which weakens any anomaly that comes from the Fermi surface.", "The sums over the modes are given whether or not the crystal survives to each temperature, and leave out anharmonicity, thermal expansion and the electrons' part.", "The k-points can move a metal's low modes far: in our tests a denser mesh raised one by half in one metal, and made a large imaginary one real in another.", "An instability that the Fermi surface causes between the calculated wavevectors could be missed, as could a weak one to a uniform strain.", "The Debye temperature is that of a Debye spectrum with the same mean frequency, and can lie far from the usual one, which rests on the sound waves.", "The dispersion's lines are in the reciprocal axes of the conventional cell, and run from Γ up to the wave that doubles the primitive cell. A point with * is interpolated, which is least sure for the lowest branches, and can make a real mode imaginary.", "Wavevectors q are in the reciprocal axes of the conventional cell.", "The values leave out spin–orbit coupling."], "structure": {"cell": {"a": 7.278, "b": 4.26, "c": 8.371}, "sites": [["Ca", "4c", 0.0303, 0.25, 0.175], ["Mg", "4c", 0.1393, 0.25, 0.5629], ["Pt", "4c", 0.2709, 0.25, 0.8761]], "relaxed_in": "r²SCAN", "starting_structure": "a calculated one from the Materials Cloud three-dimensional crystals database, as copied in the data set Massive Atomic Diversity"}, "values": {"has_imaginary_modes": false, "highest_frequency_cm-1": 281, "optical_frequencies_at_gamma_cm-1": [61, 69, 69, 73, 76, 78, 86, 86, 95, 131, 131, 139, 140, 146, 148, 155, 162, 167, 178, 179, 205, 216, 216, 238, 239, 242, 246, 260, 260, 261, 267, 267, 268], "frequencies_at_zone_boundary_cm-1": {"q = (0, 0, 1/2)": [40, 40, 46, 46, 64, 64, 75, 75, 76, 76, 89, 89, 140, 140, 142, 142, 151, 151, 165, 165, 167, 167, 174, 174, 220, 220, 231, 231, 246, 246, 261, 261, 263, 263, 272, 272], "q = (1/2, 0, 0)": [43, 43, 48, 48, 66, 66, 76, 76, 76, 76, 92, 92, 131, 131, 143, 143, 146, 146, 160, 160, 162, 162, 190, 190, 223, 223, 231, 231, 245, 245, 260, 260, 263, 263, 269, 269], "q = (1/2, 0, 1/2)": [55, 55, 59, 59, 63, 63, 67, 67, 78, 78, 86, 86, 137, 137, 145, 145, 149, 149, 159, 159, 170, 170, 172, 172, 220, 220, 233, 233, 244, 244, 261, 261, 263, 263, 268, 268], "q = (0, 1/2, 1/2)": [60, 60, 70, 70, 72, 72, 78, 78, 84, 84, 94, 94, 128, 128, 141, 141, 148, 148, 151, 151, 176, 176, 186, 186, 210, 210, 228, 228, 245, 245, 251, 251, 270, 270, 272, 272], "q = (1/2, 1/2, 1/2)": [63, 63, 63, 63, 72, 72, 72, 72, 90, 90, 90, 90, 134, 134, 134, 134, 152, 152, 152, 152, 172, 172, 172, 172, 223, 223, 223, 223, 249, 249, 249, 249, 271, 271, 271, 271], "q = (0, 1/2, 0)": [66, 66, 70, 70, 70, 70, 77, 77, 82, 82, 85, 85, 139, 139, 144, 144, 151, 151, 152, 152, 166, 166, 174, 174, 218, 218, 218, 218, 250, 250, 254, 254, 260, 260, 278, 278], "q = (1/2, 1/2, 0)": [67, 67, 67, 67, 70, 70, 70, 70, 86, 86, 86, 86, 137, 137, 137, 137, 155, 155, 155, 155, 168, 168, 168, 168, 220, 220, 220, 220, 245, 245, 245, 245, 275, 275, 275, 275]}, "dispersion_cm-1": {"(ζ, 0, 0)": {"ζ = 0": [0, 0, 0, 61, 69, 69, 73, 76, 78, 86, 86, 95, 131, 131, 139, 140, 146, 148, 155, 162, 167, 178, 179, 205, 216, 216, 238, 239, 242, 246, 260, 260, 261, 267, 267, 268], "ζ = 1/4*": [23, 26, 42, 56, 64, 67, 73, 74, 78, 86, 89, 93, 131, 131, 140, 142, 146, 150, 155, 155, 167, 171, 179, 204, 219, 222, 229, 238, 240, 251, 255, 262, 262, 264, 268, 269], "ζ = 1/2": [43, 43, 48, 48, 66, 66, 76, 76, 76, 76, 92, 92, 131, 131, 143, 143, 146, 146, 160, 160, 162, 162, 190, 190, 223, 223, 231, 231, 245, 245, 260, 260, 263, 263, 269, 269]}, "(0, ζ, 0)": {"ζ = 0": [0, 0, 0, 61, 69, 69, 73, 76, 78, 86, 86, 95, 131, 131, 139, 140, 146, 148, 155, 162, 167, 178, 179, 205, 216, 216, 238, 239, 242, 246, 260, 260, 261, 267, 267, 268], "ζ = 1/4*": [43, 45, 59, 68, 70, 71, 77, 79, 79, 83, 86, 91, 133, 139, 145, 147, 148, 153, 155, 159, 159, 174, 178, 182, 214, 223, 225, 230, 242, 248, 251, 256, 265, 267, 271, 279], "ζ = 1/2": [66, 66, 70, 70, 70, 70, 77, 77, 82, 82, 85, 85, 139, 139, 144, 144, 151, 151, 152, 152, 166, 166, 174, 174, 218, 218, 218, 218, 250, 250, 254, 254, 260, 260, 278, 278]}, "(0, 0, ζ)": {"ζ = 0": [0, 0, 0, 61, 69, 69, 73, 76, 78, 86, 86, 95, 131, 131, 139, 140, 146, 148, 155, 162, 167, 178, 179, 205, 216, 216, 238, 239, 242, 246, 260, 260, 261, 267, 267, 268], "ζ = 1/4*": [20, 24, 37, 58, 63, 65, 74, 78, 80, 83, 84, 93, 137, 138, 140, 140, 145, 145, 159, 164, 165, 175, 176, 192, 218, 221, 227, 239, 246, 246, 261, 261, 261, 265, 269, 271], "ζ = 1/2": [40, 40, 46, 46, 64, 64, 75, 75, 76, 76, 89, 89, 140, 140, 142, 142, 151, 151, 165, 165, 167, 167, 174, 174, 220, 220, 231, 231, 246, 246, 261, 261, 263, 263, 272, 272]}}, "density_of_states": {"bin_width_cm-1": 20, "percent_of_modes": [0, 1, 5, 17, 10, 0, 7, 14, 10, 2, 4, 7, 11, 12, 0]}, "mean_frequency_cm-1": 158, "mean_frequency_by_element_cm-1": {"Ca": 166, "Mg": 231, "Pt": 77}, "debye_temperature_of_the_mean_frequency_K": 303, "widest_gap_cm-1": 33, "branch_groups": [{"branches": 12, "range_cm-1": [0, 95], "kinetic_energy_percent": {"Pt": 94}}, {"branches": 24, "range_cm-1": [128, 281], "kinetic_energy_percent": {"Mg": 49, "Ca": 48}}], "zero_point_energy_meV_per_atom": 29.3, "vibrational_free_energy_meV_per_atom": {"50 K": 29, "100 K": 24, "200 K": 3, "298 K": -29, "600 K": -171, "1000 K": -418}, "vibrational_entropy_J_per_K_mol_atoms": {"50 K": 4.6, "100 K": 13.1, "200 K": 26.7, "298 K": 35.8, "600 K": 52.7, "1000 K": 65.4}, "isochoric_heat_capacity_J_per_K_mol_atoms": {"50 K": 8.3, "100 K": 16.4, "200 K": 22.0, "298 K": 23.6, "600 K": 24.6, "1000 K": 24.8}, "isochoric_specific_heat_at_298_K_J_per_g_K": 0.272, "mean_on_site_force_constant_N_per_m": {"Ca": 69, "Mg": 79, "Pt": 78}, "rms_displacement_along_one_axis_at_298_K_Å": {"Ca": 0.099, "Mg": 0.099, "Pt": 0.094}, "rms_displacement_along_one_axis_at_0_K_Å": {"Ca": 0.053, "Mg": 0.058, "Pt": 0.035}, "rms_displacement_by_axis_at_298_K_Å": {"Ca": {"a": 0.098, "b": 0.101, "c": 0.098}, "Mg": {"a": 0.099, "b": 0.099, "c": 0.098}, "Pt": {"a": 0.093, "b": 0.092, "c": 0.096}}}, "ground_state": {"method": "r²SCAN", "program": "dft", "energy_above_hull_meV_per_atom": 0, "magnetic_order": "none"}, "notes_on_the_results": {"notes": ["The zone's boundary is listed only where a wave doubles the cell. The softest mode there has 80% of its kinetic energy on Pt and 12% on Ca, and moves the atoms mostly along a. Pt moves furthest."]}, "run_times": {"this_property": ["r²SCAN single point, 69 runs: from 17 s (12 atoms, 432 k-points) to 5.8 min (48 atoms, 108 k-points) on 16 vCPUs, summing to 1.7 h.", "phonopy, phonon spectrum and thermal properties from given force constants (12 atoms): 2 s on 4 vCPUs (Intel Xeon).", "phonopy, phonon density of states from given force constants (12 atoms): 2 s on 4 vCPUs (Intel Xeon).", "phonopy, phonon dispersion from given force constants (12 atoms): 1 s on 4 vCPUs (Intel Xeon).", "Together these used 27 vCPU-hours."]}}